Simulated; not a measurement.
{"formula": "K2AuAsI6", "space_group": "R3", "property": "Mössbauer parameters", "of": {"nucleus": "197Au"}, "method": {"name": "r²SCAN+rVV10", "program": "dft", "known_error": "Those of linear gold(I) were 11 to 38% too small, and those of square-planar gold(III) up to 1.9 mm/s off, most of all where the measured one is near zero."}, "notes": ["Spin–orbit coupling is left out, which can move the gradients at and beside Au and I. In our tests it moved some heavy elements' by next to nothing, and Bi's in Bi₂Se₃ by over half.", "The remaining notes are on the crystal's structure and ground state.", "In our tests on compounds of Rh, Ir, Pd, Pt or Au with oxygen or a halogen, the gap in r²SCAN+rVV10 was typically 30 to 50% narrower than HSE06's, which may itself be too wide.", "With spin–orbit coupling a gap in r²SCAN+rVV10 is usually too narrow, so it needn't be nearer the real one than the gap without."], "caution": "The crystal's structure or ground state is in some doubt; see the notes after the results.", "structure": {"cell": {"a": 8.267, "c": 19.526}, "sites": [["K", "3a", 0, 0, 0], ["K", "3a", 0, 0, 0.4774], ["Au", "3a", 0, 0, 0.182], ["As", "3a", 0, 0, 0.7494], ["I", "9b", 0.0271, 0.6055, 0.5178], ["I", "9b", 0.0982, 0.3524, 0.343]], "relaxed_in": "r²SCAN+rVV10", "starting_structure": "a calculated one from the Alexandria database"}, "values": {"sites": {"Au": {"isomer_shift_mm_per_s": null, "quadrupole_splitting_mm_per_s": 4.75, "Vzz_1e21_V_per_m2": 44.8, "asymmetry": 0, "Vzz_axis": "along c"}}}, "ground_state": {"method": "r²SCAN+rVV10", "program": "dft", "energy_above_hull_meV_per_atom": 55, "magnetic_order": "none"}, "notes_on_the_results": {"notes": ["The parameters are for atoms at rest. Velocities are for the γ ray of 77.3 keV. The splitting has the sign of eQVzz, for the ground level's tabulated quadrupole moment Q of +547 mb (Stone, IAEA, INDC(NDS)-0833, 2021).", "At Au the isomer shift comes out as −1.32 mm/s.", "By Löwdin's projections in the DFT code, Au's d orbitals hold 9.85 electrons, and dxy + dx²−y² − (dxz + dyz)/2 − dz² is +0.02, with z along the axis of Vzz. These counts move charge from anions to cations, so they compare only between sites with like neighbours, and to about 0.03 electron. A positive imbalance makes Vzz more positive, but uneven p orbitals, which aren't counted, often outweigh it.", "The isomer shift is against a source in Pt, from the density at the nucleus by a straight line that is fitted to the measured shifts of 12 sites. It misses those by nearly a fifth of their range, so the shift isn't given as a value.", "The remaining notes are on the crystal's structure and ground state.", "The crystal's relaxation moved far from the starting structure."]}, "run_times": {"this_property": ["r²SCAN+rVV10 single point with electric field gradients (10 atoms, 5×5×5 k-mesh): 49 s on 4 vCPUs (Intel Xeon).", "r²SCAN+rVV10 single point (10 atoms, 5×5×5 k-mesh): 83 s on 4 vCPUs (Intel Xeon).", "Together these used 8.8 vCPU-minutes."]}}